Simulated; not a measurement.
{"formula": "Pd3Bi2Se", "space_group": "C2/c", "property": "electric field gradients and quadrupole couplings", "method": {"name": "r²SCAN", "program": "dft", "known_error": "In our tests on 74 crystals, 83 quadrupole couplings of various elements lay typically 10% from the measured ones, and within 25% four times in five, though small ones can be far off."}, "notes": ["The gradients are for atoms at rest. Vzz is the tensor's principal value of largest size. A coupling is the size of eQVzz/h, for the isotope's tabulated quadrupole moment Q (Stone, IAEA, INDC(NDS)-0833, 2021, and for Bi arXiv:2503.19488). A site's number counts its element's sites in the structure's order. The gradients are calculated with harder PAW data than usual, which can change the gradients at elements other than Bi by about a tenth.", "Spin–orbit coupling is left out, which can move the gradients at and beside Bi. In our tests it moved some heavy elements' by next to nothing, and Bi's in Bi₂Se₃ by over half."], "caution": "Some of these results are doubtful; see the notes after them.", "values": {"sites": {"Pd1": {"Vzz_1e21_V_per_m2": null}, "Pd2": {"Vzz_1e21_V_per_m2": null}, "Bi": {"Vzz_1e21_V_per_m2": -17.9, "asymmetry": 0.23, "Vzz_axis": "at 30° to its shortest bond (to Pd)", "isotope": "209Bi", "quadrupole_coupling_size_MHz": 182, "highest_NQR_line_MHz": 30.3}, "Se": {"Vzz_1e21_V_per_m2": 5.21, "asymmetry": 0.8}}}, "structure": {"cell": {"a": 12.06, "b": 5.479, "c": 7.822, "beta": 108.8}, "sites": [["Pd", "4e", 0, 0.1763, 0.25], ["Pd", "8f", 0.1278, 0.4998, 0.0646], ["Bi", "8f", 0.1897, 0.0052, 0.0952], ["Se", "4e", 0, 0.6748, 0.25]], "relaxed_in": "r²SCAN", "starting_structure": "a calculated one from the Alexandria database"}, "ground_state": {"method": "r²SCAN", "program": "dft", "energy_above_hull_meV_per_atom": 95, "magnetic_order": "none"}, "notes_on_the_results": {"notes": ["In 10²¹ V/m², Vzz comes out as +1.86 (asymmetry 0.14) at Pd1 and +2.72 (asymmetry 0.38) at Pd2. That isn't given as a value, since it's what is left of large parts that cancel, on which our codes have disagreed.", "By Löwdin's projections, Bi's p orbital along the axis of Vzz holds 1.05 electrons, and the two across it 0.97 each on average. These counts move charge from anions to cations, so they compare only between sites with like neighbours, and to about 0.03 electron. In our tests an imbalance of under 0.2 electron followed the gradient poorly.", "At Se, a coarser mesh of k-points may change the gradient by up to a quarter, or by 0.04 × 10²¹ V/m² where it is small."]}, "run_times": {"this_property": ["r²SCAN single point with electric field gradients, 2 runs (12 atoms, 800 eV cutoff): 45 s (405 k-points) and 62 s (864 k-points) on 16 vCPUs (Intel Xeon).", "r²SCAN single point (12 atoms, 405 k-points): 31 s on 16 vCPUs (Intel Xeon).", "Together these used 37 vCPU-minutes."]}}